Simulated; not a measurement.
{"formula": "Zr8C5N3", "space_group": "R-3m", "property": "relaxed structure and formation energy", "method": {"name": "r²SCAN", "program": "dft", "known_error": "On alloys and other crystals with few anions or none in our tests, it missed measured formation enthalpies by 0.05 eV per atom and volumes by 1.5% on average. Its competing phases and elements may have used any of our builds. Put on one zero, their energies agreed within 0.13 meV per atom in nine of ten, but about one magnetic run in fifty ended in another state."}, "notes": ["A learned potential took the relaxation's first steps, and DFT finished it. No distortion of lower symmetry was looked for, except any that an order of spins or orbitals brings, so the crystal may be unstable against one.", "The hull is built from a list of measured and predicted phases of these elements, in the same method. Most of those were relaxed by a learned potential and then loosely by DFT, which in a few left the potential's cell as it was.", "In our tests the cohesive energies of 22 transition metals missed by 0.4 eV per atom on average, and a compound carries its elements' errors in proportion.", "The states at the Fermi level are averaged over about 0.1 eV.", "A label such as Zr1 counts that element's sites, in the structure's order.", "The formation energy is relative to ω-Zr (lower in r²SCAN than its usual form), graphite and N₂ molecules.", "Our list of phases has no other structure of this formula, so none was compared."], "structure": {"cell": {"a": 6.599, "c": 16.167}, "sites": [["Zr", "6c", 0, 0, 0.2489], ["Zr", "18h", 0.1663, 0.8337, 0.0837], ["C", "3a", 0, 0, 0], ["C", "3b", 0, 0, 0.5], ["C", "9d", 0.5, 0, 0.5], ["N", "9e", 0.5, 0, 0]], "relaxed_in": "r²SCAN", "before_relaxation": {"source": "a guess, made by putting other elements into another crystal's structure, and relaxing or resizing it with learned potentials", "space_group": "R-3m", "cell": {"a": 6.597, "c": 16.205}, "sites": [["Zr", "6c", 0, 0, 0.2483], ["Zr", "18h", 0.1663, 0.8337, 0.0837], ["C", "3a", 0, 0, 0], ["C", "3b", 0, 0, 0.5], ["C", "9d", 0.5, 0, 0.5], ["N", "9e", 0.5, 0, 0]]}}, "values": {"formation_energy_eV_per_atom": -1.406, "energy_above_hull_meV_per_atom": 6, "cohesive_energy_eV_per_atom": 7.53, "band_gap_eV": 0.0, "states_at_fermi_level_per_eV_per_atom": 0.23, "unenhanced_sommerfeld_coefficient_mJ_per_K2_per_mol_of_atoms": 0.54, "density_g_per_cm3": 6.8, "volume_Å3_per_atom": 12.7, "magnetic_order": "none", "dimensions_of_bonding": 3, "is_polar": false, "nearest_neighbours_Å": {"Zr–C": 2.32, "Zr–N": 2.34}, "neighbours": {"Zr1": "3 C at 2.32 Å, 3 N at 2.34 Å and 12 Zr (3 at 3.28, 6 at 3.30 and 3 at 3.32 Å) [ZrC₃N₃ octahedron]", "Zr2": "4 C at 2.33 Å, 2 N at 2.34 Å and 12 Zr at 3.28 to 3.32 Å [ZrC₄N₂ octahedron]", "C1": "6 Zr at 2.33 Å", "C2": "6 Zr at 2.33 Å", "C3": "6 Zr (2 at 2.32 and 4 at 2.33 Å)", "N": "6 Zr at 2.34 Å"}, "lowest_mixture_of_other_formulas": [{"formula": "Zr3C2N", "space_group": "C2/c", "share_of_atoms": 0.75, "formation_energy_eV_per_atom": -1.371, "structure_is_from": "OQMD"}, {"formula": "Zr2CN", "space_group": "I4_1/amd", "share_of_atoms": 0.25, "formation_energy_eV_per_atom": -1.534, "structure_is_from": "our own calculations"}], "energy_above_that_mixture_meV_per_atom": 6}, "notes_on_the_results": {"notes": ["Through its 3 C and 3 N, Zr1 shares edges with 12 Zr, and corners with 6 Zr (Zr–C/N–Zr 180°). Through its 4 C and 2 N, Zr2 shares edges with 12 Zr, and corners with 6 Zr (Zr–C/N–Zr 180°).", "The relaxed crystal is itself among the listed phases, one built by analogy with a form of U₈C₅N₃.", "No lower state came from starting with parallel spins."]}, "run_times": {"relaxation_and_ground_state": ["The learned potential PET-MAD, first guess at the structure, which DFT may not use (16 atoms): 15 s on 4 vCPUs (Intel Xeon).", "r²SCAN single point, 5 runs (16 atoms): from 9 s (196 k-points, light settings) to 19 s (432 k-points) on 4 vCPUs (AMD EPYC), summing to 70 s.", "r²SCAN relaxation (16 atoms, 6×6×6 k-mesh, 5 steps): 8 s on 16 vCPUs (AMD EPYC).", "r²SCAN single point with band energies (16 atoms, 6×6×6 k-mesh, bands at 111 k-points): 21 s on 16 vCPUs (Intel Xeon).", "Together these used 13 vCPU-minutes."]}}